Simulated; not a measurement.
{"formula": "Ba2Pd6AuB", "space_group": "R-3m", "property": "optical response and colour of a metal", "method": {"name": "r²SCAN", "program": "dft", "known_error": "In our tests on 21 metals, its reflectance near 633 nm missed the measured one by 4 percentage points in the median, but by 19 to 28 in copper, TiN and AuAl₂, and in an earlier test by 38 in VN."}, "notes": ["The spectrum is that of independent particles, without local fields or spin–orbit coupling. The free electrons' damping isn't calculated, but taken as 0.1 eV. The transitions between bands are smeared by 0.1 eV, and their lifetimes, which would smooth peaks and dips, are left out.", "A reflectance is a flat surface's at normal incidence, and the colour is that of its mirror reflection in daylight. They and ε are means over polarisations. The film is free-standing and has that mean ε, and the sunlight is AM1.5G. The sphere is far smaller than the wavelength, and a value for a range is a mean over photon energy.", "The lowest plasmon is taken as the first energy at which ε₁ rises through zero with an ε₂ under 2, or under 5 if that zero is sharp."], "values": {"unscreened_plasma_energy_of_free_electrons_eV": 2.69, "polarisation_of_plasmon_and_onset": "none, as they are those of the mean ε", "lowest_plasmon_eV": null, "interband_onset_eV": null, "reflectance_percent": {"450 nm": 52, "550 nm": 53, "633 nm": 54, "650 nm": 54}, "permittivity_at_633_nm": {"ε1": 0.08, "ε2": 22}, "interband_ε2": {"0.5 eV": 29, "0.75 eV": 38, "1 eV": 28, "1.25 eV": 27, "1.5 eV": 20, "2 eV": 21, "3 eV": 8.6, "5 eV": 5.1}, "colour_CIELAB": {"L*": 78, "a*": 1, "b*": 2, "C*": 2}, "sunlight_absorbed_by_an_opaque_piece_percent": 46, "daylight_through_a_10_nm_film_percent": 26, "width_of_hyperbolic_range_eV": 0.0, "absorption_of_a_small_sphere_in_water_um2_per_um3": {"400 to 700 nm": 20, "700 to 1350 nm": 5.3}, "mean_interband_ε2_from_800_to_2500_nm": 29}, "structure": {"cell": {"a": 5.899, "c": 19.96}, "sites": [["Ba", "6c", 0, 0, 0.281], ["Pd", "18h", 0.1581, 0.8419, 0.1123], ["Au", "3a", 0, 0, 0], ["B", "3b", 0, 0, 0.5]], "relaxed_in": "r²SCAN", "starting_structure": "a calculated one from the Alexandria database"}, "ground_state": {"method": "r²SCAN", "program": "dft", "energy_above_hull_meV_per_atom": 12, "magnetic_order": "none"}, "notes_on_the_results": {"notes": ["The free electrons' plasma energy is 2.69 eV (2.6 across c and 2.8 along c). The mean ε₁ first rises through zero at 0.40 eV, but with an ε₂ of 37 that is too damped to count as a plasmon. The mean ε has no plasmon up to 24 eV.", "Up to 8 eV, the mean ε₂ of the transitions between bands has a local peak of 39 at 0.8 eV. It is already over 1 at 0.3 eV, the lowest energy that is looked at, so no onset is given.", "At 633 nm, by axis, ε is −0.43 + 26i across c and 1.1 + 15i along c. Depending on the polarisation, it reflects 58% across c and 47% along c, a contrast of 11 points.", "The absorption of a small sphere of it in water has no strong, clear peak between 0.5 and 5 eV, but rises to 72 μm² per μm³ by 5 eV. The sphere's plasmon needs ε₁ near −3.5 and a small ε₂.", "From 0.81 eV to 1.88 eV, ε₁ is negative for one polarisation and positive for another, and that is the widest of several such stretches. But to count as hyperbolic it has to be larger in size than ε₂ in both, and no such range is 0.05 eV wide. Within that stretch it comes nearest at 1.00 eV, where ε is 18 + 24i across c and −18 + 37i along c."]}, "run_times": {"this_property": ["r²SCAN single point with independent-particle optics (10 atoms, 320 k-points, 174 bands, k·p interpolation between the k-points): 3.4 min on 4 vCPUs (AMD EPYC)."]}}